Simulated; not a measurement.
{"formula": "AgAuTe2", "space_group": "P4/mmm", "property": "band gap", "method": {"name": "HSE06, without phonons or spin–orbit coupling, but for the values that name the coupling", "program": "dft", "known_error": "In our tests HSE06 closed several narrow gaps, of up to 0.3 eV, and an optical one of 0.75 eV. A zero can also be false where the real crystal has a lower symmetry."}, "notes": ["The calculation keeps the crystal's symmetry, so it could miss a gap that needs orbitals or charges to order, or atoms to pair."], "values": {"band_gap_eV": 0.0, "band_gap_with_spin_orbit_eV": 0.0}, "structure": {"cell": {"a": 4.097, "c": 5.793}, "sites": [["Ag", "1a", 0, 0, 0], ["Au", "1d", 0.5, 0.5, 0.5], ["Te", "1b", 0, 0, 0.5], ["Te", "1c", 0.5, 0.5, 0]], "relaxed_in": "r²SCAN", "starting_structure": "a calculated one from the Alexandria database"}, "ground_state": {"method": "r²SCAN", "program": "dft", "energy_above_hull_meV_per_atom": 79, "band_gap_eV": 0.0, "band_gap_with_spin_orbit_eV": 0.0, "magnetic_order": "none"}, "notes_on_the_results": {"notes": ["When HSE06 is made self-consistent with spin–orbit coupling, there is still no gap."]}, "run_times": {"this_property": ["HSE06 single point with band energies (4 atoms, 245 k-points, bands at 6 k-points): 12 s on 16 vCPUs (AMD EPYC).", "HSE06 single point (4 atoms, 245 k-points): 43 s on 16 vCPUs (AMD EPYC).", "r²SCAN+SOC single point with band energies (4 atoms, 256 k-points, with a search for the band edges over many further k-points): 6 s on 16 vCPUs (AMD EPYC).", "HSE06+SOC single point with band energies (4 atoms, 245 k-points, bands at 3 k-points): 1.8 min on 16 vCPUs (AMD EPYC).", "Together these used 45 vCPU-minutes."]}}